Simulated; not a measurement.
{"title": "Selective deposition: Ru(tmm)(CO)₃ [tricarbonyl(trimethylenemethane)ruthenium] on a layer of the inhibitor SiMe₂(NMe₂)₂ [bis(dimethylamino)dimethylsilane] on bare Pt(111)", "layer": {"each_molecule_binds_by": "SiMe₂(NMe₂)₂ → SiC₆H₁₇N₂* + ½ H₂", "molecules_in_the_full_cell": 2, "molecules_per_nm2": 1.2, "note": "The layer is taken as given here, whether or not it would form and last at a process's temperature."}, "notation": "A star marks what is bound to the surface, and an inhibitor's group is written as its formula in square brackets.", "series": [{"series": "Selective deposition: Ru(tmm)(CO)₃ [tricarbonyl(trimethylenemethane)ruthenium] on a layer of SiMe₂(NMe₂)₂ [bis(dimethylamino)dimethylsilane] on each surface", "what_changes": "the surface"}, {"series": "Selective deposition: each precursor on a layer of SiMe₂(NMe₂)₂ [bis(dimethylamino)dimethylsilane] on bare Pt(111)", "what_changes": "the precursor"}, {"series": "Selective deposition: Ru(tmm)(CO)₃ [tricarbonyl(trimethylenemethane)ruthenium] on a layer of each inhibitor on bare Pt(111)", "what_changes": "the inhibitor"}], "method": {"slab": "The slab was cut from the bulk crystal, with 4 atomic layers. The lowest 2 are held at the bulk's places. Its pattern was then repeated in a wider cell. Learned potentials proposed the layer's packing. For this record DFT relaxed all but the 50 held atoms of the slab's 152 (Pt₁₀₀Si₂C₁₂H₃₄N₄), in a periodic cell of 13.88 by 13.88 Å at 120° (1.67 nm²) that is 27.5 Å high. Those atoms and that height are the full layer's.", "dft": "Plane-wave PAW DFT, with a cutoff of 570 eV (around which the plane waves fade out), a 2×2 mesh of k-points shifted from Γ by 0.5 and 0.5 of a step, Gaussian smearing of 0.2 eV and a dipole correction. Each gas is one molecule in a box, at the same cutoff. Structures were converged on r²SCAN+rVV10's own forces, to 0.05 eV/Å, or at worst 0.1, unless a doubt says otherwise, by our optimiser, in which a learned potential only chooses the next point. Each energy is then a single point with a search for lower electronic states, magnetic ones included. The values in optB88-vdW and rev-vdW-DF2 are such single points on r²SCAN+rVV10's structures, and not those methods' own minima or saddles.", "search": "The structures were proposed by the potential PET-MAD (PET-MAD-S 1.6, learned from r²SCAN without spin), with D3(BJ) added. For binding, the whole precursor was dropped on the layer from up to 32 starts, and the lowest were briefly annealed with the layer. A reaction's own start counts as bound too, unless the potential's way in to it has a hump that would hinder it. A lower start behind such a hump is noted, or listed as a reaction if it binds by over 1.8 eV. Each search's energies count from the lowest, in DFT, of a few forms of the layer alone, among them any lower one that it had itself made. These reactions were searched, unless a note says otherwise: the sort that is fastest on the clean face and up to two others, at the roomiest places that the layer leaves, and the likeliest of a few sorts of attack on the inhibitor. For each, the precursor was lowered into the layer from up to 32 starts, held with its bonds half made, and annealed. The lowest structures were climbed to saddles, or scanned along those bonds. Where the top was low, the precursor was also drawn back out by stages, to look for a higher point on its way in. DFT then converged the best path's top and its products, but didn't follow the path between them. A saddle has a negative curvature in DFT along the reacting bonds, and may have soft unstable motions besides. Where none was reached, the top is a structure that springs held, without the springs' energy, which can lie above or below the true saddle. Where the way in has a top too, the values are for the one whose free energy at 500 K is estimated to be higher, and each rate takes whichever is higher by its own method and temperature. A second learned potential also annealed some of the best structures, and its structure is used where DFT found that clearly lower. A lower pose or path, or another reaction altogether, may exist.", "states": "All of these are r²SCAN+rVV10's, unless a key names another method. An atom's number is its place in the cell, and a bonded neighbour is any atom within about 1.3 times the sum of the covalent radii, which at a saddle can be a mere contact. Energies count from the surface before the step, with any arriving gas far away. The dipole is the whole cell's, and is positive where its positive end is on top. The room above a site is the mean distance to the inhibitors' nearest heavy atom from points 1.5, 3 and 4.5 Å above it, each counted up to 6 Å. Positions are those of the precursor and the atoms that hold it, with the vacuum along +z.", "rates": "Rates are by transition-state theory, from each named method's energies on r²SCAN+rVV10's structures, with a value for each temperature. The spread is the range of the methods' logarithms. rev-vdW-DF2 and optB88-vdW are close kin, so their agreement shows little. Gases are ideal, with their translation, rigid rotation, symmetry number and spin. Estimated vibrations come from a rule of ours, which turns a gas's rigid motions into soft vibrations and is fitted to calculated ones, so their prefactors are only typical ones. On 919 calculated states, most of them outside that fit, it misses the free energy's thermal part by 12% on average (about 13-fold in a rate at 280 °C), and by far more with bulky ligands, so it's shifted to match a like calculated state where there is one. For a bulky precursor that is bonded or reacting on an insulator's layer, that shift instead comes from fits of ours to how tightly its structure is held, made on about 4,000 calculated states. With each face left out in turn, they miss those states' thermal part by 5% on average (about threefold in a rate at 250 °C). They're less sure in the most crowded states, and at a top that is no saddle. On a conductor's layer the same fits are used, and are less sure, since they were made on insulators. They're corrected there by half of their mean miss on the clean face, for that precursor or else for others. Every site is taken to cover 0.2 nm², to match the calculated one, to ignore its neighbours and to trap each molecule that strikes it while it's empty. Desorption follows from that by detailed balance. “At once” marks a constant over kT/h, about 10¹³ s⁻¹, where this theory fails and no spread is given. A reaction's rate is how fast an unreacted site is converted for good, if that were its only reaction. A product can fall back until its by-product leaves, or until a further step uses it up, which is assumed to take a second. Only the time that a site spends unreacted is counted, so a rate can exceed that step's. The rate includes the wait for a molecule, so it can't exceed the collisions, and methods that all reach that limit may still differ on the barrier. Tunnelling, other conformers and a weakly bound molecule's free gliding are left out, so the spread isn't the whole error. These are single steps on an ideal face, and not rates of growth."}, "known_errors": ["This method's transition states missed our check against measurements: r²SCAN+rVV10 put 18 of 19, mostly of small molecules on silicon and metals, lower against the gas than experiments do, and was off by 0.38 eV on average (76% of their mean size, or 3.7 decades in a rate at 250 °C), and rev-vdW-DF2 by 0.30 eV (59%). A second check judged r²SCAN+rVV10's mean errors by pass marks that we fixed beforehand. Its measurements are mostly of small molecules, and its desorptions mostly of weakly bound ones, near 200 K. The 55 free-energy barriers to desorption from metals were 22% off, mostly too high, which passes, but is no better than guessing one value for all (rev-vdW-DF2 was 30% off, mostly too low, and misses). Without Au and Ag r²SCAN+rVV10's error is 32%, which would miss. The 31 on bare oxides and graphite were 18% off, which passes (rev-vdW-DF2 was 29% off, and misses). The 20 prefactors of desorption were 1.5 decades off, mostly too high, which only just passes, but is no better than guessing one value for all. The 16 free-energy barriers to a first reaction on metals were 26% off, mostly too low, which misses (rev-vdW-DF2 was 26% off, mostly too low, and misses). The 14 free-energy barriers to a layer's decomposition on metals were 51% off, mostly too high, which misses, and is no better than guessing one value for all (rev-vdW-DF2 was 50% off, and misses). The worst was four times too high, in a perfect layer that left its fragments no free site, and 3 more layers gave no value. The 10 chances that a precursor reacts at a collision were 4.2 decades off, too high in 8, which misses, and is no better than guessing one value for all (rev-vdW-DF2 was 4.0 decades off, too high in 8, and misses). About half of those references are our estimates from the dose that saturates a face, whereas the calculation is for its best site. The 12 chances that H₂ or CH₄ reacts at a collision with a metal were 1.6 decades off, too high in 12, which passes (rev-vdW-DF2 was 1.0 decades off, too high in 10, and passes). The 43 full layers' densities were 27% off, which misses. On metals the outcome was right for 42 of 43 molecules that react on heating, and 18 of 27 that leave whole, which misses. Another 5 of its slowest cases hadn't ended. No rate was checked for a precursor of Mo, Ru or Hf, on a native oxide, or for any precursor on a layer.", "The layer is one packing in a small periodic cell, on an ideal slab, and a missing molecule repeats in every cell. A real layer has a range of gaps, and boundaries and dirt, and can spread aside to make room. A co-reactant can also change it, as by hydrolysing a silane's remaining ligands. So these numbers don't say whether a real film grows. No barrier in a layer has been checked against a measurement.", "Forty cases on layers were searched again, from another seed and with twice the effort. In r²SCAN+rVV10, 76 bound states moved by 0.06 eV on average (5% of the binding), and three were lower by 0.2 to 0.9 eV. 126 reactions' tops moved by 0.15 eV (13% of their mean distance from the gas's level): 12 were lower by 0.2 to 1.3 eV, and 14 higher by 0.2 to 1.0. So the fastest rate at 250 °C moved over a hundredfold on 17 of 75 faces. Both searches share their potentials and their rules for sites, and can miss the same path.", "Outside the rates, energies are electronic ones, extrapolated to no smearing, with no zero-point, thermal or entropy terms and no spin–orbit coupling. They hold for this slab and coverage, and the slab's size wasn't varied for this case.", "These are calculated steps on ideal slabs, and no forecast of whether or where a film grows, even where the methods agree. A rule that we built on such steps called 22 of 50 published cases of selective deposition rightly (44%), where always saying “no selectivity” gets 25."], "on_the_full_layer": {"the_layer_alone": {"room_above_the_roomiest_site_Å": 4.3, "work_function_eV": 3.36, "dipole_e_Å": 2.27}, "binding": {"value": {"quantity": "adsorption energy of the whole precursor, which is negative where it binds", "eV": {"r²SCAN+rVV10": -2.28, "optB88-vdW": -1.62, "rev-vdW-DF2": -1.62}, "agreement": "The slab's 3 methods with dispersion agree on the sign, and span 0.66 eV, or 29% of r²SCAN+rVV10's value."}, "held_by": "bonding of its C to the face's Pt, bonding of its Ru to the face's Pt and bonding of its O to the face's Pt", "shortest_distances_Å": {"its C to the face's Pt": 1.95}, "height_of_its_Ru_above_the_undisturbed_layer's_highest_heavy_atom_Å": -2.3, "bader_charge_of_the_bound_molecule_e": -0.46}, "reactions": [{"sort": "scission of its Ru–CO bond", "equation": "Ru(tmm)(CO)₃ → Ru(tmm)(CO)₂* + CO*", "outcome": "DFT converged a saddle, which in the learned potential leads from the whole precursor to the products. On the way in between the inhibitors, the potential found no hump that lay above both its own top of the reaction and a level 1.1 eV under the gas.", "values": [{"quantity": "energy of the saddle, from the layer and the gas apart", "eV": {"r²SCAN+rVV10": -2.27, "optB88-vdW": -1.6, "rev-vdW-DF2": -1.6}, "agreement": "The slab's 3 methods with dispersion agree on the sign, and span 0.67 eV, or 30% of r²SCAN+rVV10's value."}, {"quantity": "barrier, from the bound precursor to the saddle", "eV": {"r²SCAN+rVV10": 0.01, "optB88-vdW": 0.02, "rev-vdW-DF2": 0.02}, "agreement": "The slab's 3 methods with dispersion span 0.01 eV."}, {"quantity": "that top less the same reaction's on the clean face, each from its own reactants apart, in its own cell and at its own best site, which needn't be the same one", "eV": {"r²SCAN+rVV10": 1.43, "optB88-vdW": 1.43, "rev-vdW-DF2": 1.4}, "agreement": "The slab's 3 methods with dispersion agree on the sign, and span 0.03 eV, or 2% of r²SCAN+rVV10's value."}, {"quantity": "reaction energy with all the products on the surface, from the layer and the gas apart", "eV": {"r²SCAN+rVV10": -3.18, "optB88-vdW": -2.52, "rev-vdW-DF2": -2.5}, "agreement": "The slab's 3 methods with dispersion agree on the sign, and span 0.68 eV, or 21% of r²SCAN+rVV10's value."}], "states": [{"state": "the reaction's top", "energy_eV": -2.27, "lengths_Å": {"Ru153–C164": 2.21, "Ru153–Pt100": 2.78, "C164–Pt100": 2.05}, "height_of_its_Ru_above_the_undisturbed_layer's_highest_heavy_atom_Å": -2.4, "bonded_neighbours_Å": {"Pt100": "C164 2.05, 8 Pt at 2.74 to 2.87, Ru153 2.78", "Ru153": "C168 1.84, C166 2.03, C155 2.14, C156 2.21, C164 2.21, C157 2.22, Pt85 2.69, Pt100 2.78, Pt98 3.08", "C164": "O165 1.22, Pt90 2.04, Pt100 2.05, Pt86 2.50, Ru153 2.21"}, "bader_charges_e": {"Pt100": -0.02, "Ru153": 0.81, "C164": 0.68}, "work_function_eV": 3.42, "dipole_e_Å": 2.23}, {"state": "the products on the surface", "energy_eV": -3.18, "lengths_Å": {"Ru153–C164": 3.57, "Ru153–Pt100": 2.66, "C164–Pt100": 3.54}, "height_of_its_Ru_above_the_undisturbed_layer's_highest_heavy_atom_Å": -2.6, "bonded_neighbours_Å": {"Pt100": "Ru153 2.66, 9 Pt at 2.71 to 3.10", "Ru153": "C168 1.84, C166 1.99, C155 2.13, C157 2.22, C156 2.22, Pt85 2.62, Pt100 2.66, Pt90 2.92, Pt98 3.06", "C164": "O165 1.20, Pt86 2.05, Pt76 2.07, Pt90 2.12"}, "bader_charges_e": {"Pt100": -0.14, "Ru153": 0.78, "C164": 0.84}, "work_function_eV": 3.52, "dipole_e_Å": 2.13}], "positions_Å": {"the reaction's top": "Pt85 -5.61 6.17 12.97; Pt86 -1.19 8.88 12.71; Pt90 -2.78 6.38 12.97; Pt98 -6.82 8.80 13.19; Pt100 -4.05 8.86 12.89; Ru153 -4.86 7.50 15.18; C154 -7.03 9.43 15.20; C155 -6.04 8.97 16.19; C156 -4.69 9.42 16.25; C157 -6.27 7.75 16.87; H158 -8.02 9.05 15.46; H159 -7.03 10.51 15.11; H160 -4.13 9.28 17.17; H161 -4.36 10.21 15.60; H162 -5.73 7.55 17.79; H163 -7.22 7.25 16.76; C164 -2.88 7.93 14.30; O165 -1.95 8.38 14.95; C166 -6.04 5.88 14.85; O167 -6.70 5.16 15.51; C168 -3.80 6.55 16.35; O169 -3.14 5.95 17.07"}}], "not_searched": ["No further reaction was searched, since in the learned potential the precursor reacts freely with the face itself."], "rates": {"celsius": [150, 250, 350], "gas_pressure_Pa": 10, "log10_collisions_with_a_site_per_second": [4.2, 4.2, 4.1], "the_whole_molecule": {"vibrations": "estimated", "entropy_of_adsorption_J_per_mol_K_at_250_C_and_1_bar": -222, "desorption": {"log10_prefactor_per_second_at_250_C": 19.5, "arrhenius_activation_energy_eV_at_250_C": {"r²SCAN+rVV10": 2.19, "rev-vdW-DF2": 1.53, "optB88-vdW": 1.53}, "log10_rate_constant_per_second": {"r²SCAN+rVV10": [-6.6, -1.6, 1.8], "rev-vdW-DF2": [1.3, 4.8, 7.2], "optB88-vdW": [1.2, 4.7, 7.1], "spread": [7.9, 6.4, 5.4]}}, "log10_share_of_sites_taken_if_it_did_not_react": {"r²SCAN+rVV10": [0.0, 0.0, 0.0], "rev-vdW-DF2": [0.0, -0.7, -3.0], "optB88-vdW": [0.0, -0.7, -3.0], "spread": [0.0, 0.7, 3.0]}}, "reactions": [{"equation": "Ru(tmm)(CO)₃ → Ru(tmm)(CO)₂* + CO*", "vibrations": "estimated", "over_its_transition_state_from_the_bound_molecule": {"log10_prefactor_per_second_at_250_C": 12.6, "arrhenius_activation_energy_eV_at_250_C": {"rev-vdW-DF2": 0.0, "optB88-vdW": 0.01}, "log10_rate_constant_per_second": {"r²SCAN+rVV10": [12.7, 12.7, 12.7], "rev-vdW-DF2": [12.6, 12.6, 12.6], "optB88-vdW": [12.5, 12.5, 12.5], "spread": [0.2, 0.2, 0.2]}}, "log10_reverse_rate_constant_per_second": {"r²SCAN+rVV10": [2.1, 4.1, 5.5], "rev-vdW-DF2": [2.1, 4.1, 5.5], "optB88-vdW": [1.9, 3.9, 5.3], "spread": [0.2, 0.2, 0.2]}, "log10_chance_that_a_colliding_molecule_reacts_before_it_leaves": {"r²SCAN+rVV10": [0.0, 0.0, 0.0], "rev-vdW-DF2": [0.0, 0.0, -0.3], "optB88-vdW": [0.0, 0.0, -0.3], "spread": [0.0, 0.0, 0.3]}, "log10_rate_per_site_per_second": {"r²SCAN+rVV10": [4.2, 4.2, 4.1], "rev-vdW-DF2": [4.2, 4.2, 3.8], "optB88-vdW": [4.2, 4.2, 3.9], "spread": [0.0, 0.0, 0.3]}}]}}, "on_the_layer_with_one_molecule_missing": {"the_layer_alone": {"room_above_the_roomiest_site_Å": 6.0, "work_function_eV": 4.22, "dipole_e_Å": 1.47}, "binding": {"value": {"quantity": "adsorption energy of the whole precursor, which is negative where it binds", "eV": {"r²SCAN+rVV10": -4.04, "optB88-vdW": -3.42, "rev-vdW-DF2": -3.35}, "agreement": "The slab's 3 methods with dispersion agree on the sign, and span 0.69 eV, or 17% of r²SCAN+rVV10's value."}, "held_by": "bonding of its C to the face's Pt and bonding of its Ru to the face's Pt", "shortest_distances_Å": {"its Ru to the face's Pt": 2.57, "its C to the face's Pt": 2.01}, "height_of_its_Ru_above_the_undisturbed_layer's_highest_heavy_atom_Å": -2.8, "bader_charge_of_the_bound_molecule_e": -0.09}, "reactions": [{"sort": "scission of its Ru–CO bond", "equation": "Ru(tmm)(CO)₃ → Ru(tmm)(CO)₂* + CO*", "outcome": "DFT converged a saddle, which in the learned potential leads from the whole precursor to the products. On the way in between the inhibitors, the potential found no hump that lay above both its own top of the reaction and a level 1.1 eV under the gas.", "values": [{"quantity": "energy of the saddle, from the layer and the gas apart", "eV": {"r²SCAN+rVV10": -3.78, "optB88-vdW": -3.12, "rev-vdW-DF2": -3.05}, "agreement": "The slab's 3 methods with dispersion agree on the sign, and span 0.73 eV, or 19% of r²SCAN+rVV10's value."}, {"quantity": "barrier, from the bound precursor to the saddle", "eV": {"r²SCAN+rVV10": 0.26, "optB88-vdW": 0.3, "rev-vdW-DF2": 0.3}, "agreement": "The slab's 3 methods with dispersion span 0.04 eV, or 15% of r²SCAN+rVV10's value."}, {"quantity": "that top less the same reaction's on the clean face, each from its own reactants apart, in its own cell and at its own best site, which needn't be the same one", "eV": {"r²SCAN+rVV10": -0.09, "optB88-vdW": -0.09, "rev-vdW-DF2": -0.06}, "agreement": "The slab's 3 methods with dispersion agree on the sign, and span 0.03 eV, about a value near zero."}, {"quantity": "reaction energy with all the products on the surface, from the layer and the gas apart", "eV": {"r²SCAN+rVV10": -4.19, "optB88-vdW": -3.57, "rev-vdW-DF2": -3.5}, "agreement": "The slab's 3 methods with dispersion agree on the sign, and span 0.69 eV, or 16% of r²SCAN+rVV10's value."}], "states": [{"state": "the reaction's top", "energy_eV": -3.78, "lengths_Å": {"Ru127–C140": 2.72, "Ru127–Pt77": 2.58, "C140–Pt76": 1.86}, "height_of_its_Ru_above_the_undisturbed_layer's_highest_heavy_atom_Å": -2.7, "bonded_neighbours_Å": {"Pt76": "C140 1.86, 9 Pt at 2.82 to 2.98", "Pt77": "Ru127 2.58, 9 Pt at 2.68 to 3.00", "Ru127": "C138 1.84, C142 1.91, C128 2.25, Pt77 2.58, Pt78 2.59, Pt80 2.83", "C140": "O141 1.15, Pt76 1.86"}, "bader_charges_e": {"Pt76": 0.11, "Pt77": -0.17, "Ru127": 0.69, "C140": 1.04}, "work_function_eV": 4.41, "dipole_e_Å": 1.31}, {"state": "the products on the surface", "energy_eV": -4.19, "lengths_Å": {"Ru127–C140": 4.11, "Ru127–Pt77": 2.61, "C140–Pt76": 2.09}, "height_of_its_Ru_above_the_undisturbed_layer's_highest_heavy_atom_Å": -2.6, "bonded_neighbours_Å": {"Pt76": "C140 2.09, 9 Pt at 2.73 to 2.91", "Pt77": "Ru127 2.61, 9 Pt at 2.75 to 2.84", "Ru127": "C142 1.83, C138 1.83, C128 2.21, Pt77 2.61, Pt78 2.64, Pt80 2.79", "C140": "O141 1.19, Pt90 2.08, Pt94 2.08, Pt76 2.09"}, "bader_charges_e": {"Pt76": 0.04, "Pt77": -0.18, "Ru127": 0.76, "C140": 0.86}, "work_function_eV": 4.35, "dipole_e_Å": 1.36}], "positions_Å": {"the reaction's top": "Pt76 -0.01 6.38 13.06; Pt77 1.32 3.91 12.70; Pt78 2.82 6.51 12.77; Pt79 2.77 1.57 12.98; Pt80 4.17 4.06 13.01; Pt97 -0.03 1.58 12.93; Ru127 2.24 5.05 14.83; C128 1.48 3.45 16.23; C129 1.39 2.29 15.42; C130 2.57 1.50 15.07; C131 0.10 1.74 15.01; H132 0.54 3.82 16.63; H133 2.31 3.46 16.93; H134 2.41 0.43 15.25; H135 3.50 1.85 15.52; H136 0.03 0.69 15.30; H137 -0.75 2.32 15.38; C138 2.45 6.24 16.22; O139 2.59 7.02 17.06; C140 -0.18 6.31 14.91; O141 -0.64 6.45 15.96; C142 4.01 4.38 15.08; O143 4.84 4.12 15.87"}}], "not_searched": ["No further reaction was searched, since in the learned potential the precursor reacts freely with the face itself."], "note_on_the_rates": "The bound precursor hardly leaves at these temperatures, so its metal is taken up however slowly it then reacts.", "rates": {"celsius": [150, 250, 350], "gas_pressure_Pa": 10, "log10_collisions_with_a_site_per_second": [4.2, 4.2, 4.1], "the_whole_molecule": {"vibrations": "estimated", "entropy_of_adsorption_J_per_mol_K_at_250_C_and_1_bar": -205, "desorption": {"log10_prefactor_per_second_at_250_C": 18.7, "arrhenius_activation_energy_eV_at_250_C": {"r²SCAN+rVV10": 3.96, "rev-vdW-DF2": 3.27, "optB88-vdW": 3.33}, "log10_rate_constant_per_second": {"r²SCAN+rVV10": [-28.5, -19.5, -13.4], "rev-vdW-DF2": [-20.3, -12.8, -7.8], "optB88-vdW": [-21.1, -13.4, -8.3], "spread": [8.2, 6.7, 5.6]}}, "log10_share_of_sites_taken_if_it_did_not_react": {"r²SCAN+rVV10": [0.0, 0.0, 0.0], "rev-vdW-DF2": [0.0, 0.0, 0.0], "optB88-vdW": [0.0, 0.0, 0.0], "spread": [0.0, 0.0, 0.0]}}, "reactions": [{"equation": "Ru(tmm)(CO)₃ → Ru(tmm)(CO)₂* + CO*", "note": "By r²SCAN+rVV10 at 150 °C its product mostly falls back, so its rate rests on the assumed further step, and would be higher if that is quicker, as when its parts move apart on the metal or one of them desorbs.", "vibrations": "estimated", "over_its_transition_state_from_the_bound_molecule": {"log10_prefactor_per_second_at_250_C": 13.3, "arrhenius_activation_energy_eV_at_250_C": {"r²SCAN+rVV10": 0.24, "rev-vdW-DF2": 0.28, "optB88-vdW": 0.28}, "log10_rate_constant_per_second": {"r²SCAN+rVV10": [10.5, 11.0, 11.4], "rev-vdW-DF2": [10.0, 10.6, 11.0], "optB88-vdW": [10.0, 10.6, 11.0], "spread": [0.5, 0.4, 0.4]}}, "log10_reverse_rate_constant_per_second": {"r²SCAN+rVV10": [7.8, 8.7, 9.3], "rev-vdW-DF2": [7.3, 8.3, 8.9], "optB88-vdW": [7.2, 8.2, 8.9], "spread": [0.6, 0.5, 0.4]}, "log10_rate_of_first_reaching_its_product_per_site_per_second": {"r²SCAN+rVV10": [4.2, 4.2, 4.1], "rev-vdW-DF2": [4.2, 4.2, 4.1], "optB88-vdW": [4.2, 4.2, 4.1], "spread": [0.0, 0.0, 0.0]}, "log10_rate_per_site_per_second": {"r²SCAN+rVV10": [2.7, 2.3, 2.1], "rev-vdW-DF2": [2.7, 2.3, 2.1], "optB88-vdW": [2.7, 2.4, 2.1], "spread": [0.0, 0.1, 0.0]}}]}}, "run_times": ["annealing of the layer with the learned potential PET-MAD and D3(BJ), 2 runs (126 to 152 atoms): 321 to 369 s each on 16 vCPUs (AMD EPYC).", "search for the precursor's poses on the layer with the learned potential PET-MAD and D3(BJ), 2 runs (143 to 169 atoms): 507 to 1,156 s each on 16 vCPUs (Intel Xeon).", "search for the precursor's reaction in the layer with the learned potential PET-MAD and D3(BJ), 2 runs (143 to 169 atoms): 1,953 to 4,315 s each on 16 vCPUs (AMD EPYC, Intel Xeon).", "r²SCAN+rVV10 relaxation of a molecule in the DFT code, with the learned potential PET-MAD choosing the steps (17 atoms): 77 s on 8 vCPUs (AMD EPYC).", "r²SCAN+rVV10 single point of a molecule in the DFT code, with a search for lower electronic states (17 atoms): 88 s on 8 vCPUs (AMD EPYC).", "r²SCAN+rVV10 relaxation, with the learned potential PET-MAD choosing the steps, 6 runs (126 to 169 atoms): 115 to 1,354 s each on 16 vCPUs (AMD EPYC, Intel Xeon).", "anneals by molecular dynamics, and relaxations with a learned potential, and not DFT, 4 runs (143 to 169 atoms): 53 to 215 s each on one shared H100.", "r²SCAN+rVV10 single point, with a search for lower electronic states, 7 runs (126 to 169 atoms): 2,012 to 6,586 s each on 16 vCPUs (AMD EPYC, Intel Xeon).", "r²SCAN+rVV10 search for a saddle in the DFT code, with the learned potential PET-MAD choosing the steps, 2 runs (143 to 169 atoms): 764 to 1,022 s each on 16 vCPUs (AMD EPYC, Intel Xeon).", "a run of the DFT code that needed more memory, 2 runs (143 to 169 atoms): 1,021 to 2,544 s each on 16 vCPUs (AMD EPYC, Intel Xeon).", "r²SCAN+rVV10 single point, with a search for lower electronic states (169 atoms): 1,310 s on 32 vCPUs (AMD EPYC).", "rev-vdW-DF2 single point, with a search for lower electronic states, 7 runs (126 to 169 atoms): 973 to 4,928 s each on 16 vCPUs (AMD EPYC, Intel Xeon).", "optB88-vdW single point, with a search for lower electronic states, 8 runs (126 to 169 atoms): 1,120 to 3,792 s each on 16 vCPUs (AMD EPYC, Intel Xeon).", "rev-vdW-DF2 single point of a molecule in the DFT code, with a search for lower electronic states (17 atoms): 53 s on 8 vCPUs (Intel Xeon).", "optB88-vdW single point of a molecule in the DFT code, with a search for lower electronic states (17 atoms): 62 s on 8 vCPUs (Intel Xeon).", "rev-vdW-DF2 single point, with a search for lower electronic states (143 atoms): 633 s on 32 vCPUs (AMD EPYC)."]}